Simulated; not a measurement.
{"formula": "MgMn4S6", "space_group": "P-1", "property": "orbital make-up of the electronic states", "method": {"name": "r²SCAN, with Löwdin's projections of the states", "program": "our DFT code", "known_error": "In our tests on 61 crystals, our DFT code and VASP agreed within 0.05 eV on a centre and 1 point on a share nine times in ten, but another choice of orbitals often changes a share by 10 to 60% of itself, and typically moves a centre by 0.1 eV, or by 0.3 for an early metal's d and 0.7 for a metal's p."}, "notes": ["Our DFT code projects the states on free atoms' orbitals, made orthogonal by Löwdin's method, and our own script averages over energy, so counts and shares are approximate.", "A shell's centre is the mean energy of the middle 80% of its filled states, over all its element's atoms, and its marks are the means around their 10% and 90% points. Its count includes its share of the bonds, so a formally empty shell has one too.", "Energies are from the Fermi level, and states are counted down to −12 eV, or −17 for S 3p. A shell may have gaps between its marks, so its centre is a mean and needn't be a level. Weight in a distant band can pull a mark far out, and the centre too.", "Densities of states are of both spins, and are converged to about 5%, except beside narrow peaks and in dips. Those at the Fermi level are averaged over about 0.1 eV, so beside a steep edge they take in its tail.", "The rest of the states lies in shells that aren't named, such as most elements' outer s, or in no orbital, as between the atoms. Most metals' empty p shells aren't projected on, so their neighbours' counts and shares take in part of that weight.", "The remaining notes are on the crystal's structure and ground state.", "r²SCAN can give a metal moments that are too large, or that the real one lacks, and can choose the wrong order.", "r²SCAN's large moments on Mn made several metals' volumes over 5% too large in our tests."], "caution": "The crystal's structure or ground state is in some doubt; see the notes after the results.", "structure": {"cell": {"a": 6.11, "b": 6.129, "c": 6.807, "alpha": 63.76, "beta": 89.63, "gamma": 62.84}, "sites": [["Mg", "1a", 0, 0, 0], ["Mn", "2i", 0.1666, 0.6669, 0.5077], ["Mn", "2i", 0.351, 0.3063, 0.0277], ["S", "2i", 0.0911, 0.1604, 0.2558], ["S", "2i", 0.2476, 0.187, 0.7563], ["S", "2i", 0.4227, 0.5129, 0.2296]], "relaxed_in": "r²SCAN", "starting_structure": "a calculated one from the Materials Project"}, "values": {"filled_shells": {"Mn 3d": {"electrons_per_atom": 5.3, "centre_eV": -3.25, "lower_mark_eV": -4.8, "upper_mark_eV": -1.3}, "S 3p": {"electrons_per_atom": 5.0, "centre_eV": -3.28, "lower_mark_eV": -5.4, "upper_mark_eV": -1.0}}, "states_at_the_fermi_level_per_eV_per_atom": 0.12, "mean_states_per_eV_per_atom_in_ranges_from_the_fermi_level": {"−1.5 to 0 eV": 0.48, "−0.3 to 0 eV": 0.31, "0 to 0.3 eV": 0.14, "0 to 1.5 eV": 0.12}, "shares_at_the_fermi_level_percent": {"S 3p": 56, "Mn 3d": 37, "the rest": 6}, "states_at_the_fermi_level_per_eV_per_atom_of_its_element": {"Mn 3d": 0.12, "S 3p": 0.12}}, "ground_state": {"method": "r²SCAN", "program": "our DFT code", "energy_above_hull_meV_per_atom": 71, "magnetic_order": "antiferromagnetic", "kind_of_order_is_decided_in_this_method": false}, "notes_on_the_results": {"notes": ["Within 1.5 eV of the Fermi level the density of states, per eV and atom and averaged over about 0.1 eV, is highest (0.69) at −1.40 eV. Unaveraged, it is under 0.002, as in a gap or a very light band, from about +0.93 to +1.42 eV.", "The remaining notes are on the crystal's structure and ground state.", "The crystal's relaxation began in space group R-3 with 11 atoms in the primitive cell, and didn't keep that symmetry.", "The magnetic order is undecided, since the states that were compared may fill their orbitals differently.", "Against the structure on which the magnetic orders were first compared, the lowest one's relaxation strains the crystal by up to 4.4% and shifts atoms by up to 0.12 Å.", "The ground state's bands, in r²SCAN, touch or overlap only slightly, and that functional can close a real gap."]}, "run_times": {"this_property": ["Our DFT code, r²SCAN single point with density of states (22 atoms, 144 k-points, 770-point k-mesh for the density of states, spin-polarised): 4.0 min on 16 vCPUs (AMD EPYC)."]}}